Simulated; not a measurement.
{"material": "RhSb on AlGaAs₂(110)", "family": "metallic compounds on III–V and II–VI semiconductors", "design": {"semiconductor": "AlGaAs2", "face": "(110)", "contact": "RhSb"}, "name": "RhSb on AlGaAs₂(110)", "semiconductor": "AlGaAs2", "semiconductor_face": "(110)", "contact": "RhSb", "contact_structure": "relaxed from COD 9009911", "contact_space_group": "Pnma", "spin": "none, so any magnetic order is left out", "terminating_element": null, "segregated_element": null, "method": "Periodic cells of alternating semiconductor and contact, each with two interfaces and its own orientation of the contact, which takes the strain. The learned potential PET-MAD chose each cell's endings and arrangement. Our DFT code then relaxed all but the semiconductor's middle in r²SCAN (PAW, 480 eV). A barrier joins r²SCAN's Fermi level to the bulk's HSE06 band edges through the electrostatic potential in that middle, with spin–orbit coupling in the valence edge. It and the interface energy are means of the cell's two interfaces. The interface energy is against the bulk semiconductor and the strained contact, whose strain energy is the learned potential's, at the chemical potentials given, which are in the middle of any range that is left free, and against the pure element for any added atoms. That with no reservoir has each cell at the potentials that favour it least, of those that the two crystals allow with the difference between the two mixed elements held as given. A relaxation has settled once its forces are under 0.12 eV/Å and the next step promises under 0.03 eV, or once they are under 0.35 eV/Å and two steps have gained under 0.03 eV.", "check_against_measurements": {"summary": "This method failed its comparison with measurements on such contacts. Against 47 published barriers of cleanly laid contacts on III–V crystals, nearly all pure metals and two on an antimony-covered face, it was 0.30 eV off (root mean square), and 0.19 eV too low on average. The difference between two contacts on one crystal was 0.22 eV off, which is worse than the 0.17 eV of predicting none, though the difference between two semiconductors under one metal did beat that. These compounds, the ordered alloys and interface energies are unchecked. So these values are this method's, and aren't known to be a real contact's.", "properties": {}}, "notes": ["arsenic's chemical potential is against its layers as r²SCAN relaxed them, which lie much further apart than in grey arsenic", "every interface is clean and at 0 K; the search lets the outer 3 to 4 Å of each crystal mix, which for a reactive metal can take up most or all of the contact, as that may be only 11 Å thick", "the search is short and can miss the lowest arrangement, and the barriers have no image lowering or band bending", "the k-mesh is shifted to leave out the zone's centre, so states at a band's very edge aren't sampled; a negative barrier means that the Fermi level lies in the band, and its size is rough", "VASP supplied the band edges' small steps from the k-mesh to the true extrema, and the spin–orbit shift", "the two mixed elements' chemical potentials differ as the energies of formation of AlAs and GaAs do, or as nearly as the contact allows", "AlGaAs₂ is an ordered crystal, which stands for the alloy with equal parts", "a parent compound's calculated gap is 0.2 to 0.4 eV too narrow, so this crystal's is probably narrower than the real alloy's"], "caution": "Some of these results are doubtful; see the notes after them.", "electron_barrier_eV": 1.19, "hole_barrier_eV": 0.55, "hse06_band_gap_eV": 1.74, "interface_energy_J_per_m2": 0.68, "interface_energy_with_no_reservoir_J_per_m2": 1.05, "values_are": "means over the cells", "cells_without_a_result": 0, "barrier_standard_error_eV": 0.21, "barrier_standard_error_is": "from these cells' scatter", "chemical_potentials_against_the_elements_eV": {"Al": -0.79, "Ga": -0.45, "As": -0.45, "Rh": -0.52, "Sb": -0.52}, "cells": [{"contact_face": "(001)", "contact_strains_percent": [3.4, -5.5], "area_angstrom2": 45.5, "formula": "Al12As28Ga14Rh19Sb18", "electron_barrier_eV": 1.4, "hole_barrier_eV": 0.34, "interface_energy_J_per_m2": 0.61, "k_mesh": [4, 4, 1], "largest_force_eV_per_angstrom": 0.035, "relaxation_settled": true, "thickest_mixed_layer_angstrom": 0.0, "contact_atoms": 37, "contact_atoms_over_3.6_angstrom_from_the_semiconductors": 28, "structure_from_the_learned_potential": {"lattice_angstrom": [[4.015, 5.667, 0.0], [-4.015, 5.667, 0.0], [-0.004, 2.529, 42.654]], "species": ["Sb", "Sb", "Sb", "Sb", "Rh", "Rh", "Rh", "As", "As", "As", "As", "Ga", "Ga", "Al", "Al", "As", "As", "Ga", "As", "Ga", "As", "Al", "Al", "As", "As", "Ga", "As", "Ga", "As", "Al", "Al", "As", "As", "Ga", "As", "Ga", "As", "Al", "Al", "As", "As", "Ga", "As", "Ga", "As", "As", "As", "Al", "Al", "Ga", "Ga", "As", "As", "As", "As", "Al", "Al", "Ga", "Ga", "As", "As", "Sb", "Sb", "Rh", "Rh", "Rh", "Rh", "Sb", "Sb", "Sb", "Sb", "Rh", "Rh", "Rh", "Rh", "Sb", "Sb", "Sb", "Sb", "Rh", "Rh", "Rh", "Rh", "Sb", "Sb", "Sb", "Sb", "Rh", "Rh", "Rh", "Rh"], "cartesian_positions_angstrom": [[2.009, 3.677, -14.899], [-2.007, 3.883, -14.762], [-0.03, 1.372, -13.585], [0.036, 7.039, -13.584], [2.011, 5.324, -13.024], [2.01, 8.49, -12.42], [-2.006, 8.266, -12.322], [-0.128, 9.753, -11.8], [0.132, 4.085, -11.801], [2.011, 7.216, -10.173], [-2.004, 7.06, -10.157], [0.049, 5.714, -9.921], [-0.046, 11.38, -9.92], [-2.006, 8.451, -8.091], [2.008, 8.498, -8.062], [-0.015, 9.889, -7.996], [0.016, 4.222, -7.997], [4.015, 5.667, -6.022], [-2.007, 7.089, -6.022], [0.0, 5.667, -6.022], [2.007, 7.089, -6.022], [2.007, 2.833, -4.015], [2.007, 8.5, -4.015], [0.0, 9.911, -4.015], [0.0, 4.245, -4.015], [4.015, 5.667, -2.007], [-2.007, 7.089, -2.007], [0.0, 5.667, -2.007], [2.007, 7.089, -2.007], [-2.007, 8.5, 0.0], [2.007, 8.5, 0.0], [0.0, 9.911, 0.0], [0.0, 4.245, 0.0], [4.015, 5.667, 2.007], [-2.007, 7.089, 2.007], [0.0, 5.667, 2.007], [2.007, 7.089, 2.007], [-2.007, 8.5, 4.015], [2.007, 8.5, 4.015], [0.0, 9.911, 4.015], [0.0, 4.245, 4.015], [4.015, 5.667, 6.022], [-2.007, 7.089, 6.022], [0.0, 5.667, 6.022], [2.007, 7.089, 6.022], [-0.004, 4.234, 8.01], [-0.002, 9.901, 8.009], [-2.01, 8.489, 8.05], [2.004, 8.488, 8.051], [-0.004, 5.663, 10.0], [-0.003, 11.329, 10.0], [-2.01, 7.088, 10.078], [2.005, 7.087, 10.079], [-0.005, 4.222, 11.982], [-0.005, 9.889, 11.982], [-2.012, 8.485, 12.131], [2.002, 8.485, 12.131], [-0.005, 5.748, 13.862], [-0.005, 11.415, 13.862], [-2.011, 7.137, 14.226], [2.004, 7.137, 14.227], [-0.005, 9.774, 15.96], [-0.004, 4.108, 15.96], [2.0, 8.091, 16.593], [-2.014, 8.091, 16.593], [-2.014, 5.188, 17.409], [2.001, 5.188, 17.41], [-0.007, 6.822, 17.858], [-0.006, 1.155, 17.858], [2.0, 3.404, 19.159], [-2.015, 3.404, 19.159], [-0.01, 5.094, 19.922], [-0.007, 10.761, 19.922], [-0.01, 2.237, 20.448], [-0.008, 7.904, 20.448], [-2.015, 6.277, 21.221], [1.999, 6.271, 21.214], [-0.01, 3.944, 22.412], [-0.006, 9.612, 22.412], [-2.017, 7.985, 23.224], [1.997, 7.98, 23.203], [-2.016, 5.153, 23.712], [1.998, 5.151, 23.706], [-0.007, 1.102, 24.524], [-0.009, 6.769, 24.525], [2.005, 3.462, 25.72], [-2.01, 3.459, 25.71], [-0.055, 5.073, 26.536], [0.051, 10.741, 26.535], [-0.019, 2.25, 26.977], [0.014, 7.915, 26.976]]}, "structure_relaxed_in_r2scan": {"lattice_angstrom": [[4.015, 5.667, 0.0], [-4.015, 5.667, 0.0], [-0.01, 2.583, 42.609]], "species": ["Sb", "Sb", "Sb", "Sb", "Rh", "Rh", "Rh", "As", "As", "As", "As", "Ga", "Ga", "Al", "Al", "As", "As", "Ga", "As", "Ga", "As", "Al", "Al", "As", "As", "Ga", "As", "Ga", "As", "Al", "Al", "As", "As", "Ga", "As", "Ga", "As", "Al", "Al", "As", "As", "Ga", "As", "Ga", "As", "As", "As", "Al", "Al", "Ga", "Ga", "As", "As", "As", "As", "Al", "Al", "Ga", "Ga", "As", "As", "Sb", "Sb", "Rh", "Rh", "Rh", "Rh", "Sb", "Sb", "Sb", "Sb", "Rh", "Rh", "Rh", "Rh", "Sb", "Sb", "Sb", "Sb", "Rh", "Rh", "Rh", "Rh", "Sb", "Sb", "Sb", "Sb", "Rh", "Rh", "Rh", "Rh"], "cartesian_positions_angstrom": [[2.007, 3.554, -14.929], [-2.008, 3.791, -14.748], [-0.032, 1.32, -13.579], [0.032, 6.987, -13.579], [2.007, 5.266, -13.142], [2.007, 8.424, -12.389], [-2.007, 8.254, -12.324], [-0.144, 9.755, -11.812], [0.144, 4.088, -11.812], [2.007, 7.214, -10.151], [-2.007, 7.069, -10.142], [0.048, 5.701, -9.933], [-0.048, 11.368, -9.933], [-2.007, 8.464, -8.079], [2.007, 8.501, -8.055], [-0.011, 9.895, -7.983], [0.01, 4.228, -7.983], [4.015, 5.667, -6.022], [-2.007, 7.089, -6.022], [0.0, 5.667, -6.022], [2.007, 7.089, -6.022], [2.007, 2.833, -4.015], [2.007, 8.5, -4.015], [0.0, 9.911, -4.015], [0.0, 4.245, -4.015], [4.015, 5.667, -2.007], [-2.007, 7.089, -2.007], [0.0, 5.667, -2.007], [2.007, 7.089, -2.007], [-2.007, 8.5, 0.0], [2.007, 8.5, 0.0], [0.0, 9.911, 0.0], [0.0, 4.245, 0.0], [4.015, 5.667, 2.007], [-2.007, 7.089, 2.007], [0.0, 5.667, 2.007], [2.007, 7.089, 2.007], [-2.007, 8.5, 4.015], [2.007, 8.5, 4.015], [0.0, 9.911, 4.015], [0.0, 4.245, 4.015], [4.015, 5.667, 6.022], [-2.007, 7.089, 6.022], [0.0, 5.667, 6.022], [2.007, 7.089, 6.022], [-0.002, 4.248, 8.012], [-0.002, 9.914, 8.012], [-2.01, 8.497, 8.045], [2.005, 8.497, 8.045], [-0.004, 5.685, 9.986], [-0.004, 11.352, 9.986], [-2.011, 7.107, 10.08], [2.003, 7.107, 10.08], [-0.005, 4.251, 11.958], [-0.005, 9.918, 11.958], [-2.013, 8.514, 12.126], [2.002, 8.513, 12.125], [-0.007, 5.763, 13.862], [-0.007, 11.43, 13.862], [-2.014, 7.166, 14.216], [2.001, 7.166, 14.215], [-0.008, 9.769, 15.956], [-0.009, 4.102, 15.956], [1.999, 8.062, 16.604], [-2.016, 8.062, 16.605], [-2.016, 5.14, 17.431], [1.998, 5.141, 17.429], [-0.009, 6.779, 17.873], [-0.009, 1.112, 17.873], [1.998, 3.352, 19.173], [-2.017, 3.349, 19.172], [-0.01, 5.061, 19.939], [-0.009, 10.728, 19.939], [-0.008, 2.214, 20.517], [-0.011, 7.881, 20.517], [-2.017, 6.224, 21.204], [1.998, 6.222, 21.204], [-0.012, 3.968, 22.422], [-0.008, 9.634, 22.422], [-2.018, 7.962, 23.15], [1.997, 7.963, 23.14], [-2.017, 5.142, 23.743], [1.997, 5.129, 23.745], [-0.009, 1.121, 24.485], [-0.011, 6.787, 24.485], [1.997, 3.398, 25.701], [-2.017, 3.411, 25.691], [-0.052, 5.059, 26.428], [0.032, 10.725, 26.428], [-0.026, 2.23, 26.954], [0.006, 7.897, 26.955]]}}, {"contact_face": "(001)", "contact_strains_percent": [3.2, -5.4], "area_angstrom2": 68.3, "formula": "Al22As39Ga19Rh30Sb24", "electron_barrier_eV": 0.98, "hole_barrier_eV": 0.76, "interface_energy_J_per_m2": 0.76, "rough_electron_barriers_at_the_semiconductors_upper_and_lower_faces_from_the_field_in_its_middle_eV": [1.08, 0.89], "k_mesh": [4, 4, 1], "largest_force_eV_per_angstrom": 0.073, "relaxation_settled": true, "thickest_mixed_layer_angstrom": 0.0, "contact_atoms": 54, "contact_atoms_over_3.6_angstrom_from_the_semiconductors": 33, "structure_from_the_learned_potential": {"lattice_angstrom": [[4.015, 5.667, 0.0], [-8.029, 5.667, 0.0], [-2.36, 4.464, 41.097]], "species": ["Sb", "Sb", "Sb", "Sb", "Sb", "Sb", "Rh", "Rh", "Rh", "Rh", "Rh", "Rh", "Al", "Al", "Al", "Ga", "As", "Al", "As", "As", "As", "As", "As", "Ga", "Ga", "Ga", "Al", "Al", "Al", "As", "As", "As", "Ga", "As", "Ga", "As", "Ga", "As", "Al", "Al", "Al", "As", "As", "As", "Ga", "As", "Ga", "As", "Ga", "As", "Al", "Al", "Al", "As", "As", "As", "Ga", "As", "Ga", "As", "Ga", "As", "Al", "Al", "Al", "As", "As", "As", "Ga", "As", "Ga", "As", "Ga", "As", "As", "As", "As", "Al", "Al", "Al", "Ga", "Ga", "Ga", "As", "As", "As", "As", "As", "As", "Al", "Al", "Al", "Rh", "Rh", "Rh", "Rh", "Rh", "Rh", "Sb", "Sb", "Sb", "Sb", "Sb", "Sb", "Rh", "Rh", "Rh", "Rh", "Rh", "Rh", "Sb", "Sb", "Sb", "Sb", "Sb", "Sb", "Rh", "Rh", "Rh", "Rh", "Rh", "Rh", "Sb", "Sb", "Sb", "Sb", "Sb", "Sb", "Rh", "Rh", "Rh", "Rh", "Rh", "Rh"], "cartesian_positions_angstrom": [[-4.228, 7.835, -16.432], [2.436, 5.917, -16.222], [-2.998, 3.996, -16.235], [-0.022, 2.91, -15.169], [-2.307, 10.477, -15.118], [-1.434, 6.689, -15.022], [-5.805, 7.306, -14.452], [0.81, 5.704, -14.11], [-0.356, 8.876, -14.081], [-3.256, 8.304, -13.978], [3.713, 6.157, -13.858], [-1.77, 4.274, -13.678], [2.462, 3.933, -13.515], [-3.952, 5.929, -13.481], [-2.153, 1.891, -12.802], [1.093, 1.889, -12.263], [0.144, 4.36, -12.142], [-1.805, 8.611, -12.017], [-3.779, 10.147, -11.964], [-3.541, 4.162, -11.83], [2.045, 7.109, -10.198], [-1.916, 7.137, -10.052], [-6.08, 7.063, -10.01], [0.073, 5.663, -10.034], [-3.983, 5.808, -9.982], [-4.071, 11.308, -9.807], [-2.015, 2.799, -8.113], [-6.064, 8.502, -8.023], [-1.957, 8.503, -8.018], [-0.022, 4.24, -8.04], [-3.988, 4.27, -8.041], [-4.019, 9.819, -7.932], [-4.015, 5.667, -6.022], [-2.007, 7.089, -6.022], [4.015, 5.667, -6.022], [-6.022, 7.089, -6.022], [0.0, 5.667, -6.022], [-2.007, 1.422, -6.022], [-2.007, 8.5, -4.015], [2.007, 2.833, -4.015], [-2.007, 2.833, -4.015], [-4.015, 4.245, -4.015], [-4.015, 9.911, -4.015], [0.0, 4.245, -4.015], [-4.015, 5.667, -2.007], [-2.007, 7.089, -2.007], [4.015, 5.667, -2.007], [-6.022, 7.089, -2.007], [0.0, 5.667, -2.007], [-2.007, 1.422, -2.007], [-2.007, 8.5, 0.0], [-6.022, 8.5, 0.0], [-2.007, 2.833, 0.0], [-4.015, 4.245, 0.0], [-4.015, 9.911, 0.0], [0.0, 4.245, 0.0], [-4.015, 5.667, 2.007], [-2.007, 7.089, 2.007], [4.015, 5.667, 2.007], [-6.022, 7.089, 2.007], [0.0, 5.667, 2.007], [-2.007, 1.422, 2.007], [-2.007, 8.5, 4.015], [-6.022, 8.5, 4.015], [-2.007, 2.833, 4.015], [-4.015, 4.245, 4.015], [-4.015, 9.911, 4.015], [0.0, 4.245, 4.015], [-4.015, 5.667, 6.022], [-2.007, 7.089, 6.022], [4.015, 5.667, 6.022], [-6.022, 7.089, 6.022], [0.0, 5.667, 6.022], [-2.007, 1.422, 6.022], [-3.999, 9.87, 7.962], [-0.023, 4.192, 7.987], [-4.005, 4.253, 8.0], [-1.977, 8.513, 8.025], [-6.023, 8.501, 8.061], [-2.029, 2.783, 8.116], [-0.099, 5.732, 9.851], [-3.943, 11.371, 9.845], [-4.053, 5.742, 9.964], [-2.058, 7.179, 10.067], [-6.034, 7.206, 10.16], [2.013, 6.981, 10.219], [-3.86, 3.934, 11.57], [-0.717, 4.581, 11.964], [-3.389, 10.197, 11.991], [-1.944, 7.388, 12.586], [-6.347, 7.802, 12.632], [2.348, 6.997, 12.761], [-5.457, 4.097, 13.377], [-2.619, 4.981, 13.419], [0.065, 6.026, 13.716], [-4.109, 8.7, 13.668], [-0.251, 3.117, 13.738], [-7.618, 5.96, 13.92], [-4.705, 6.355, 14.53], [2.022, 4.564, 14.556], [0.493, 8.397, 14.685], [-2.574, 9.344, 15.803], [-1.511, 5.62, 15.825], [-0.081, 1.83, 16.035], [3.32, 5.028, 16.852], [-2.107, 3.246, 16.927], [-3.496, 7.112, 16.856], [0.57, 4.272, 16.822], [-0.733, 7.869, 17.105], [-6.088, 6.036, 16.877], [1.386, 6.518, 18.041], [-4.044, 4.709, 18.06], [-5.475, 8.45, 18.07], [-3.477, 11.214, 19.194], [-0.826, 3.722, 19.209], [-2.278, 7.474, 19.225], [1.2, 2.288, 20.274], [-0.148, 6.13, 20.196], [-5.466, 4.159, 20.265], [-1.441, 1.313, 20.384], [-2.822, 5.168, 20.451], [-4.139, 8.914, 20.512], [1.771, 4.642, 21.395], [0.509, 8.411, 21.439], [-4.976, 6.485, 21.482], [0.038, 1.84, 22.629], [-1.327, 5.678, 22.575], [-2.598, 9.441, 22.635], [3.293, 5.074, 23.555], [-2.052, 3.288, 23.578], [-3.453, 7.055, 23.512], [0.598, 4.252, 23.76], [-0.742, 7.964, 23.842], [-6.119, 6.038, 24.056]]}, "structure_relaxed_in_r2scan": {"lattice_angstrom": [[4.015, 5.667, 0.0], [-8.029, 5.667, 0.0], [-2.366, 4.471, 40.994]], "species": ["Sb", "Sb", "Sb", "Sb", "Sb", "Sb", "Rh", "Rh", "Rh", "Rh", "Rh", "Rh", "Al", "Al", "Al", "Ga", "As", "Al", "As", "As", "As", "As", "As", "Ga", "Ga", "Ga", "Al", "Al", "Al", "As", "As", "As", "Ga", "As", "Ga", "As", "Ga", "As", "Al", "Al", "Al", "As", "As", "As", "Ga", "As", "Ga", "As", "Ga", "As", "Al", "Al", "Al", "As", "As", "As", "Ga", "As", "Ga", "As", "Ga", "As", "Al", "Al", "Al", "As", "As", "As", "Ga", "As", "Ga", "As", "Ga", "As", "As", "As", "As", "Al", "Al", "Al", "Ga", "Ga", "Ga", "As", "As", "As", "As", "As", "As", "Al", "Al", "Al", "Rh", "Rh", "Rh", "Rh", "Rh", "Rh", "Sb", "Sb", "Sb", "Sb", "Sb", "Sb", "Rh", "Rh", "Rh", "Rh", "Rh", "Rh", "Sb", "Sb", "Sb", "Sb", "Sb", "Sb", "Rh", "Rh", "Rh", "Rh", "Rh", "Rh", "Sb", "Sb", "Sb", "Sb", "Sb", "Sb", "Rh", "Rh", "Rh", "Rh", "Rh", "Rh"], "cartesian_positions_angstrom": [[-4.133, 7.94, -16.418], [2.501, 5.916, -16.232], [-2.969, 4.059, -16.204], [-0.042, 2.889, -15.144], [-2.351, 10.489, -15.117], [-1.424, 6.689, -14.951], [-5.786, 7.338, -14.523], [0.848, 5.681, -14.095], [-0.329, 8.926, -14.078], [-3.216, 8.329, -13.945], [3.723, 6.138, -13.844], [-1.744, 4.265, -13.67], [2.511, 3.919, -13.522], [-3.989, 6.009, -13.443], [-2.099, 1.877, -12.794], [1.138, 1.868, -12.292], [0.162, 4.339, -12.144], [-1.766, 8.626, -11.997], [-3.759, 10.124, -11.928], [-3.512, 4.195, -11.849], [2.016, 7.112, -10.185], [-1.921, 7.125, -10.054], [-6.105, 7.055, -10.006], [0.063, 5.646, -10.028], [-4.013, 5.806, -9.992], [-4.098, 11.3, -9.805], [-2.022, 2.803, -8.102], [-6.071, 8.498, -8.024], [-1.96, 8.504, -8.023], [-0.027, 4.24, -8.028], [-3.992, 4.282, -8.046], [-4.027, 9.82, -7.929], [-4.015, 5.667, -6.022], [-2.007, 7.089, -6.022], [4.015, 5.667, -6.022], [-6.022, 7.089, -6.022], [0.0, 5.667, -6.022], [-2.007, 1.422, -6.022], [-2.007, 8.5, -4.015], [2.007, 2.833, -4.015], [-2.007, 2.833, -4.015], [-4.015, 4.245, -4.015], [-4.015, 9.911, -4.015], [0.0, 4.245, -4.015], [-4.015, 5.667, -2.007], [-2.007, 7.089, -2.007], [4.015, 5.667, -2.007], [-6.022, 7.089, -2.007], [0.0, 5.667, -2.007], [-2.007, 1.422, -2.007], [-2.007, 8.5, 0.0], [-6.022, 8.5, 0.0], [-2.007, 2.833, 0.0], [-4.015, 4.245, 0.0], [-4.015, 9.911, 0.0], [0.0, 4.245, 0.0], [-4.015, 5.667, 2.007], [-2.007, 7.089, 2.007], [4.015, 5.667, 2.007], [-6.022, 7.089, 2.007], [0.0, 5.667, 2.007], [-2.007, 1.422, 2.007], [-2.007, 8.5, 4.015], [-6.022, 8.5, 4.015], [-2.007, 2.833, 4.015], [-4.015, 4.245, 4.015], [-4.015, 9.911, 4.015], [0.0, 4.245, 4.015], [-4.015, 5.667, 6.022], [-2.007, 7.089, 6.022], [4.015, 5.667, 6.022], [-6.022, 7.089, 6.022], [0.0, 5.667, 6.022], [-2.007, 1.422, 6.022], [-3.994, 9.864, 7.951], [-0.02, 4.196, 7.989], [-4.003, 4.257, 7.995], [-1.973, 8.506, 8.034], [-6.022, 8.497, 8.066], [-2.029, 2.784, 8.118], [-0.085, 5.736, 9.853], [-3.928, 11.357, 9.837], [-4.032, 5.718, 9.979], [-2.051, 7.167, 10.076], [-6.018, 7.195, 10.157], [2.027, 6.966, 10.207], [-3.87, 3.898, 11.571], [-0.655, 4.62, 12.001], [-3.298, 10.185, 11.976], [-1.99, 7.415, 12.629], [-6.325, 7.839, 12.616], [2.332, 7.025, 12.746], [-5.428, 4.148, 13.458], [-2.593, 4.948, 13.39], [0.024, 6.02, 13.841], [-4.059, 8.788, 13.725], [-0.224, 3.104, 13.738], [-7.675, 5.994, 13.842], [-4.615, 6.412, 14.428], [2.037, 4.618, 14.533], [0.507, 8.404, 14.672], [-2.442, 9.467, 15.86], [-1.693, 5.623, 15.814], [0.038, 1.828, 16.037], [3.335, 5.0, 16.82], [-2.055, 3.244, 16.904], [-3.576, 7.251, 16.734], [0.528, 4.43, 16.81], [-0.694, 7.745, 17.044], [-6.132, 6.034, 17.299], [1.484, 6.57, 18.022], [-3.983, 4.7, 18.025], [-5.535, 8.52, 18.027], [-3.683, 11.168, 19.288], [-0.775, 3.72, 19.148], [-2.352, 7.499, 19.161], [1.218, 2.262, 20.203], [-0.174, 6.133, 20.049], [-5.498, 4.247, 20.182], [-1.476, 1.396, 20.486], [-2.782, 5.084, 20.429], [-4.135, 8.939, 20.679], [1.702, 4.652, 21.368], [0.324, 8.389, 21.329], [-4.95, 6.492, 21.431], [0.144, 1.896, 22.618], [-1.323, 5.735, 22.493], [-2.525, 9.525, 22.639], [3.302, 5.117, 23.465], [-2.061, 3.3, 23.229], [-3.455, 7.14, 23.425], [0.586, 4.353, 23.777], [-0.738, 7.959, 23.832], [-6.108, 6.08, 24.108]]}}], "notes_on_the_results": {"notes": ["in cell 1 the two interfaces together are rich in the semiconductor's anions, as the search could choose among a face's endings and add atoms; a real contact with fewer to draw on could have another barrier", "the search could add or remove atoms at the chemical potentials given, as if from a reservoir, and the interface energy includes what that gained; had the two crystals been their only source, with pure elements left over or the alloy's proportions shifted, the same cells would give 1.05 J/m², or less if those elements reacted in turn"]}, "run_times": ["structure search with the learned potential PET-MAD, 3 runs (91 to 147 atoms): 738 to 793 s each on 16 vCPUs (AMD EPYC).", "r²SCAN relaxation in our DFT code, 2 runs (91 to 134 atoms): 180 to 300 s each on 16 vCPUs (AMD EPYC, Intel Xeon).", "r²SCAN single point in our DFT code (91 atoms): 912 s on 16 vCPUs (Intel Xeon).", "r²SCAN single point in our DFT code (134 atoms): 238 s on 16 vCPUs (Intel Xeon)."]}